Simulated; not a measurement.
{"formula": "Pb2SnAt6", "space_group": "C2/m", "property": "orbital make-up of the electronic states", "method": {"name": "r²SCAN+rVV10, with Löwdin's projections of the states", "program": "our DFT code", "known_error": "In our tests on 61 crystals, our DFT code and VASP agreed within 0.05 eV on a centre and 1 point on a share nine times in ten, but another choice of orbitals often changes a share by 10 to 60% of itself, and typically moves a centre by 0.1 eV, or by 0.3 for an early metal's d and 0.7 for a metal's p."}, "notes": ["Our DFT code projects the states on free atoms' orbitals, made orthogonal by Löwdin's method, and our own script averages over energy, so counts and shares are approximate.", "A shell's centre is the mean energy of the middle 80% of its filled states, over all its element's atoms, and its marks are the means around their 10% and 90% points. Its count includes its share of the bonds, so a formally empty shell has one too.", "Energies are from the valence-band top, and states are counted down to −17 eV. A shell may have gaps between its marks, so its centre is a mean and needn't be a level. Weight in a distant band can pull a mark far out, and the centre too.", "The shares of the highest filled and the lowest empty state are means over any states that are degenerate with them. Those within 0.3 eV can differ, since a flatter band nearby can outweigh that state.", "The rest of the states lies in shells that aren't named, such as most elements' outer s, or in no orbital, as between the atoms.", "These states are calculated without spin–orbit coupling, which would split At 6p, Pb 6p and Sn 5p, and could mix or swap the make-up of the band edges.", "The remaining notes are on the crystal's structure and ground state.", "Nearly all the compounds of At from which the hull is built are copies of like elements' compounds, so a missing competing phase is likelier than usual.", "Spin–orbit coupling, left out unless a result names it, is strong in At. In our r²SCAN tests it raised four astatides' formation energies by 0.2 eV per At atom, lowered KAtF₄'s by as much, and narrowed the astatides' gaps by up to 0.9 eV.", "The ground state's two gaps alone don't show whether spin–orbit coupling has inverted the bands.", "Without spin–orbit coupling, the gap in r²SCAN+rVV10 of a compound of Pb, Bi or Po can be far wider than the real one, as it is in PbTe and Bi₂Te₃.", "With spin–orbit coupling a gap in r²SCAN+rVV10 is usually too narrow, unless the bands are inverted, so it needn't be nearer the real one than the gap without."], "values": {"filled_shells": {"Pb 6s": {"electrons_per_atom": 2.0, "centre_eV": -7.67, "lower_mark_eV": -8.2, "upper_mark_eV": -2.2}, "Pb 6p": {"electrons_per_atom": 1.7, "centre_eV": -3.04, "lower_mark_eV": -10.3, "upper_mark_eV": -1.7}, "Sn 5s": {"electrons_per_atom": 2.0, "centre_eV": -5.74, "lower_mark_eV": -6.8, "upper_mark_eV": -0.4}, "Sn 5p": {"electrons_per_atom": 1.8, "centre_eV": -3.01, "lower_mark_eV": -9.7, "upper_mark_eV": -1.8}, "At 6p": {"electrons_per_atom": 5.2, "centre_eV": -1.95, "lower_mark_eV": -3.6, "upper_mark_eV": -0.8}}, "shares_within_0.3_eV_of_the_valence_band_top_percent": {"At 6p": 77, "Sn 5s": 19, "Pb 6s": 1, "Pb 6p": 1, "Sn 5p": 1, "the rest": 1}, "shares_within_0.3_eV_of_the_conduction_band_bottom_percent": {"Pb 6p": 47, "Sn 5p": 31, "At 6p": 9, "the rest": 12}, "shares_of_the_highest_filled_state_percent": {"At 6p": 76, "Sn 5s": 17, "Pb 6s": 4, "Pb 6p": 1, "the rest": 2}, "shares_of_the_lowest_empty_state_percent": {"Pb 6p": 51, "Sn 5p": 32, "At 6p": 4, "the rest": 13}}, "structure": {"cell": {"a": 16.495, "b": 4.588, "c": 10.75, "beta": 103.6}, "sites": [["Pb", "4i", 0.3339, 0, 0.6678], ["Sn", "2a", 0, 0, 0], ["At", "4i", 0.0189, 0, 0.3095], ["At", "4i", 0.3134, 0, 0.3537], ["At", "4i", 0.3561, 0, 0.9817]], "relaxed_in": "r²SCAN+rVV10", "starting_structure": "a guess, made by putting other elements into another crystal's structure, with its cell estimated from like compounds, by learned potentials and a fit to DFT's volumes"}, "ground_state": {"method": "r²SCAN+rVV10", "program": "our DFT code", "energy_above_hull_meV_per_atom": 0, "magnetic_order": "none"}, "run_times": {"this_property": ["Our DFT code, r²SCAN+rVV10 single point with density of states (9 atoms, 108 k-points, 1,014-point k-mesh for the density of states): 1.7 min on 16 vCPUs (Intel Xeon)."]}}